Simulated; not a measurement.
{"formula": "NaCa2Cl5", "space_group": "Cmcm", "property": "electric field gradients and quadrupole couplings", "method": {"name": "r²SCAN+rVV10", "program": "dft", "known_error": "In our tests on 74 crystals, 83 quadrupole couplings of various elements lay typically 10% from the measured ones, and within 25% four times in five, though small ones can be far off."}, "notes": ["The gradients are for atoms at rest. Vzz is the tensor's principal value of largest size. A coupling is the size of eQVzz/h, for the isotope's tabulated quadrupole moment Q (Stone, IAEA, INDC(NDS)-0833, 2021). A site's number counts its element's sites in the structure's order.", "The remaining notes are on the crystal's structure and ground state.", "The gap of a halide in r²SCAN+rVV10 is typically 25 to 35% too narrow, by our tests."], "caution": "Some of these results are doubtful; see the notes after them.", "structure": {"cell": {"a": 5.367, "b": 13.18, "c": 13.382}, "sites": [["Na", "4c", 0, 0.2076, 0.25], ["Ca", "8f", 0, 0.1403, 0.5612], ["Cl", "4c", 0, 0.7739, 0.25], ["Cl", "8f", 0, 0.052, 0.1192], ["Cl", "8f", 0, 0.318, 0.0589]], "relaxed_in": "r²SCAN+rVV10", "starting_structure": "a calculated one from the Alexandria database"}, "values": {"sites": {"Na": {"Vzz_1e21_V_per_m2": 0.113, "asymmetry": 0.22, "isotope": "23Na", "quadrupole_coupling_size_MHz": 0.285, "highest_NQR_line_MHz": 0.144}, "Ca": {"Vzz_1e21_V_per_m2": 0.93, "asymmetry": 0.96, "isotope": "43Ca", "quadrupole_coupling_size_MHz": 0.914, "highest_NQR_line_MHz": 0.176}, "Cl1": {"Vzz_1e21_V_per_m2": 2.84, "asymmetry": 0.72, "Vzz_axis": "along c", "isotope": "35Cl", "quadrupole_coupling_size_MHz": 5.6, "highest_NQR_line_MHz": 3.03}, "Cl2": {"Vzz_1e21_V_per_m2": 2.48, "asymmetry": 0.75, "Vzz_axis": "along b", "isotope": "35Cl", "quadrupole_coupling_size_MHz": 4.91, "highest_NQR_line_MHz": 2.68}, "Cl3": {"Vzz_1e21_V_per_m2": -3.0, "asymmetry": 0.88, "Vzz_axis": "at 82° to its shortest bond (to Ca)", "isotope": "35Cl", "quadrupole_coupling_size_MHz": 5.93, "highest_NQR_line_MHz": 3.33}}}, "ground_state": {"method": "r²SCAN+rVV10", "program": "dft", "energy_above_hull_meV_per_atom": 51, "magnetic_order": "none"}, "notes_on_the_results": {"notes": ["By Löwdin's projections, Cl1's p orbital along the axis of Vzz holds 1.84 electrons, and the two across it 1.90 each on average; Cl2's p orbital along the axis of Vzz holds 1.84 electrons, and the two across it 1.88 each on average; Cl3's p orbital along the axis of Vzz holds 1.90 electrons, and the two across it 1.84 each on average. These counts move charge from anions to cations, so they compare only between sites with like neighbours, and to about 0.03 electron. In our tests an imbalance of under 0.2 electron followed the gradient poorly.", "Where the asymmetry is near 1, Vzz's sign and axis say little."]}, "run_times": {"this_property": ["r²SCAN+rVV10 single point with electric field gradients (16 atoms, 80 k-points): 5 s on 16 vCPUs (AMD EPYC).", "r²SCAN+rVV10 single point (16 atoms, 80 k-points): 6 s on 16 vCPUs (AMD EPYC).", "Together these used 2.9 vCPU-minutes."]}}